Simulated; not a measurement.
{"formula": "SnO2", "space_group": "P4_2/mnm", "property": "a dopant's or impurity's charge states, levels and formation energy", "of": {"defect": "interstitial Fe"}, "series": ["Guests between the atoms in SnO2 (P4_2/mnm)", "Fe between the atoms in different crystals"], "results": {"r²SCAN": {"method": {"name": "r²SCAN supercell at one k-point, searched from several starting structures in PBEsol, corrected for its size, and set against HSE06's band edges, with the energies of the states that are stable or nearly so from a larger supercell of 144 atoms", "program": "VASP 6.6.1 for the supercells and the alignment of the band edges, and our DFT code for the host's permittivities, gap in HSE06 and competing phases, with our own scripts for the search, the relaxations and the size correction", "known_error": "As it's run here, against 10 measured levels of interstitials (all in Si or Ge), this method was 0.08 eV off on average, or 7% of the gap (18% at worst), where guessing mid-gap is 27% off. Any that it didn't find in the gap (2) count as at its edge. That passed our mark. The tests of the method as it's run here weren't blind: the calculation, and our rules for which values count, were refined after results on those cases had been seen, though nothing was fitted to them. Formation energies were checked only for 8 interstitial 3d metals in Si, and were 0.43 eV (16%) from measured ones on average, and mostly too low.", "formation_energies": "They are VASP's, all lowered by 0.23 eV, which is our DFT code's difference from it on single points at a charge of +3, each with its own elements. That is because VASP's PAW files here are lighter. At a charge of +4 the shifted energy still lies about 0.20 eV above our DFT code's."}, "values": {"host_band_gap_in_HSE06_eV": 2.85, "stable_charges": [4, 3, 2, 1], "further_charges_may_be_stable": true, "transition_levels": [{"charges": "+4/+3", "above_valence_band_eV": 0.4, "below_conduction_band_eV": 2.45}, {"charges": "+3/+2", "above_valence_band_eV": 1.62, "below_conduction_band_eV": 1.23}, {"charges": "+2/+1", "above_valence_band_eV": null, "below_conduction_band_eV": null}], "formation_energy_with_fermi_level_at_valence_band_top_eV": {"+4": -5.23, "+3": -4.83, "+2": -3.21, "+1": null}, "formation_energy_with_fermi_level_in_mid_gap_eV": -0.55, "growth_for_these_energies": {"favours_the_defect": "most", "chemical_potentials_from_elements_at_0_K_eV": {"Fe": -0.11}, "in_equilibrium_with": ["elemental Sn", "solid Fe₃O₄ from the Materials Project"]}, "unpaired_electrons": {"+4": 2, "+3": 5, "+2": 4}, "capture_of_a_carrier": {"charge_before": 2, "captures": "hole", "zero_phonon_line_eV": 1.62, "relaxation_energy_eV": 1.04, "mean_phonon_energy_meV": 59, "huang_rhys_factor": 17.6, "classical_barrier_to_nonradiative_capture_eV": 0.08, "emission_peak_if_radiative_eV": null, "emission_width_at_300_K_eV": null}}, "bader_charges": {"method": "Bader's partition of r²SCAN's density in our DFT code, on VASP's structures and spins, in units of e. They are usually much smaller than formal charges.", "by_the_cell's_charge": {"+4": {"guest": 1.75, "nearest_neighbours": [{"element": "O", "count": 6, "mean_charge": -1.19, "in_the_perfect_crystal": -1.31}]}, "+3": {"guest": 1.79, "nearest_neighbours": [{"element": "O", "count": 6, "mean_charge": -1.28, "in_the_perfect_crystal": -1.31}]}, "+2": {"guest": 1.36, "nearest_neighbours": [{"element": "O", "count": 6, "mean_charge": -1.31, "in_the_perfect_crystal": -1.31}]}}}, "second_code": {"method": "Our DFT code repeated the stable states in r²SCAN as single points on VASP's structures and spins, with its own PAW files and its own energies of the elements. It then searched each for a lower electronic state, with the spin free and the atoms held. The structures, the band edges, any change in a larger supercell and any hydrogen-like estimate are taken from the first calculation, so those aren't checked.", "levels_above_valence_band": {"(+4/+3)": {"VASP_eV": 0.4, "dft_eV": 0.6, "difference_as_percent_of_the_gap": 7.1}, "(+3/+2)": {"VASP_eV": 1.62, "dft_eV": 1.71, "difference_as_percent_of_the_gap": 2.9}}, "formation_energy_from_the_elements_in_mid_gap": {"dft_eV": -0.66, "difference_as_percent": -53.8}, "search_by_charge": {"+4": "It found no state more than 0.05 eV lower.", "+3": "It found no state more than 0.05 eV lower.", "+2": "It found no state more than 0.05 eV lower."}}}, "HSE06": {"method": {"name": "HSE06 supercell at one k-point, with the atoms relaxed from where r²SCAN left them after a search in PBEsol, and corrected for its size, with r²SCAN's changes of energy in a larger supercell of 144 atoms", "program": "Our DFT code, after the semilocal runs in VASP 6.6.1, with our own scripts for the search, the relaxations and the size correction", "known_error": "As it's run here, against 9 measured levels of interstitials (all in Si or Ge), this method was 0.13 eV off on average, or 12% of the gap (28% at worst), where guessing mid-gap is 26% off. Any that it didn't find in the gap (2) count as at its edge. That missed our pass mark, since it lacked over a fifth of the levels. It gave no value for 1 more. The tests of the method as it's run here weren't blind: the calculation, and our rules for which values count, were refined after results on those cases had been seen, though nothing was fitted to them."}, "values": {"host_band_gap_eV": 2.86, "stable_charges": null, "transition_levels": [{"charges": "+3/+2", "above_valence_band_eV": 1.42, "below_conduction_band_eV": 1.44}, {"charges": "+2/+1", "above_valence_band_eV": null, "below_conduction_band_eV": null}, {"charges": "+1/0", "above_valence_band_eV": null, "below_conduction_band_eV": null}], "capture_of_a_carrier": {"charge_before": 3, "captures": "electron", "zero_phonon_line_eV": 1.44, "relaxation_energy_eV": 1.04, "mean_phonon_energy_meV": 63, "huang_rhys_factor": 16.5, "classical_barrier_to_nonradiative_capture_eV": 0.04, "emission_peak_if_radiative_eV": null, "emission_width_at_300_K_eV": null}}}, "DD-RSH-CAM": {"method": {"name": "DD-RSH-CAM supercell at one k-point, with the atoms relaxed from where r²SCAN left them after a search in PBEsol, and also from where the other hybrid did, and corrected for its size, with r²SCAN's changes of energy in a larger supercell of 144 atoms", "program": "Our DFT code, after the semilocal runs in VASP 6.6.1, with our own scripts for the search, the relaxations and the size correction", "known_error": "As it's run here, against 9 measured levels of interstitials (all in Si or Ge), this method was 0.23 eV off on average, or 20% of the gap (54% at worst), and mostly too high, where guessing mid-gap is 26% off. Any that it didn't find in the gap (2) count as at its edge. That missed our pass mark, since it lacked over a fifth of the levels. It gave no value for 1 more. The tests of the method as it's run here weren't blind: the calculation, and our rules for which values count, were refined after results on those cases had been seen, though nothing was fitted to them."}, "values": {"host_band_gap_eV": 4.14, "stable_charges": null, "transition_levels": [{"charges": "+3/+2", "above_valence_band_eV": 2.84, "below_conduction_band_eV": 1.3}, {"charges": "+2/+1", "above_valence_band_eV": null, "below_conduction_band_eV": null}, {"charges": "+1/0", "above_valence_band_eV": null, "below_conduction_band_eV": null}], "capture_of_a_carrier": {"charge_before": 2, "captures": "hole", "zero_phonon_line_eV": 2.84, "relaxation_energy_eV": 1.18, "mean_phonon_energy_meV": 66, "huang_rhys_factor": 17.9, "classical_barrier_to_nonradiative_capture_eV": 0.58, "emission_peak_if_radiative_eV": 1.66, "emission_width_at_300_K_eV": 0.71}}}}, "formation_energy_from_the_elements_in_mid_gap": {"about": "The guest comes from its element at 0 K, and any atom that it replaces returns to its own, so no compound limits their chemical potentials. The Fermi level is in the middle of HSE06's gap, and each method has its own lowest charge there. The elements have r²SCAN's structures and magnetic orders in each method, but for weak moments and moves worth under 0.05 eV, and any change that r²SCAN found in a larger supercell is added in each. Unless it's noted otherwise, the r²SCAN and rev-vdW-DF2 values are VASP's, shifted by our DFT code's difference from it on single points in r²SCAN. The HSE06 value comes from the same code and supercells as its levels, with no dispersion forces. The rev-vdW-DF2 value comes from single points in VASP on r²SCAN's structures and spins, at each charge within 0.5 eV of the lowest in r²SCAN. HSE06's and rev-vdW-DF2's formation energies haven't been checked against measurements. The shift of VASP's values is 0.23 eV downwards.", "r²SCAN": {"program": "VASP, shifted towards our DFT code", "charge": 3, "energy_eV": -0.66}, "HSE06": {"no_value": "It isn't settled in this method."}, "rev-vdW-DF2": {"program": "VASP, shifted towards our DFT code", "charge": 3, "energy_eV": -0.07}, "agreement": {"on_the_sign": "too near zero to tell", "spread_eV": 0.59, "spread_as_percent_of_the_mean_size": 162}}, "explaining_quantities": {"about": "These are for the first supercell, and the charges that came out stable, except those whose energy is only an estimate. Each functional relaxes from the last one's structure, and stops once it's predicted to gain under 8 meV more (16 in r²SCAN, after its first step), so distances may be a few hundredths of an Å off its own minimum, or still the last one's. One k-point can split bonds that should be equal, by as much as 6% for a soft centre in a narrow gap, and so a splitting of that size doesn't show a real distortion. A guest's move off its site may be false too. Orbitals are Kohn–Sham ones at the supercell's one k-point, which misses the band edges, and count from that functional's own valence-band top with no correction for the cell's charge, so they aren't transition levels. The nearest atoms needn't all be bonded.", "host_band_edges_on_r²SCAN's_structure_with_the_mean_potentials_aligned": {"r²SCAN": {"valence_band_top_eV": 0.0, "conduction_band_bottom_eV": 1.8}, "HSE06": {"valence_band_top_eV": -0.92, "conduction_band_bottom_eV": 1.93}}, "host_static_permittivity_in_r²SCAN_principal_values": [9.6, 12.0, 12.0], "r²SCAN": {"moments_and_shares": "within VASP's atomic spheres", "by_charge": {"+4": {"no_atom_moved_in_this_functional": true, "nearest_atoms_Å": {"O": [1.84, 1.84, 1.93, 1.93, 1.93, 1.93]}, "largest_move_of_a_host_atom_Å": 0.43, "the_cell's_moment_μB": 2, "moment_on_the_guest_μB": 1.81, "highest_filled_orbital": {"eV": -0.33, "percent_on_the_guest": 57}, "lowest_empty_orbital": {"eV": 0.75, "percent_on_the_guest": 80}}, "+3": {"no_atom_moved_in_this_functional": true, "nearest_atoms_Å": {"O": [1.89, 1.89, 2.09, 2.09, 2.09, 2.09]}, "largest_move_of_a_host_atom_Å": 0.34, "the_cell's_moment_μB": 5, "moment_on_the_guest_μB": 4.06, "highest_filled_orbital": {"eV": 0.06, "percent_on_the_guest": 38}, "lowest_empty_orbital": {"eV": 1.3, "percent_on_the_guest": 89}}, "+2": {"nearest_atoms_Å": {"O": [1.91, 1.91, 2.2, 2.2, 2.2, 2.2]}, "largest_move_of_a_host_atom_Å": 0.24, "the_cell's_moment_μB": 4, "moment_on_the_guest_μB": 3.55, "highest_filled_orbital": {"eV": 1.59, "percent_on_the_guest": 85}, "lowest_empty_orbital": {"eV": 2.57, "percent_on_the_guest": 7}}}}, "HSE06": {"moments_and_shares": "Hirshfeld's and Voronoi's, in our DFT code", "by_charge": {"+3": {"is_settled": false, "nearest_atoms_Å": {"O": [1.88, 1.88, 2.09, 2.09, 2.09, 2.09]}, "largest_move_of_a_host_atom_Å": 0.35, "the_cell's_moment_μB": 5, "moment_on_the_guest_μB": 4.13, "highest_filled_orbital": {"eV": -0.09, "percent_on_the_guest": 21}, "lowest_empty_orbital": {"eV": 3.29, "percent_on_the_guest": 74}}, "+2": {"is_settled": false, "nearest_atoms_Å": {"O": [1.91, 1.91, 2.21, 2.21, 2.21, 2.21]}, "largest_move_of_a_host_atom_Å": 0.26, "the_cell's_moment_μB": 4, "moment_on_the_guest_μB": 3.53, "highest_filled_orbital": {"eV": 1.32, "percent_on_the_guest": 81}, "lowest_empty_orbital": {"eV": 3.69, "percent_on_the_guest": 2}}}}, "DD-RSH-CAM": {"moments_and_shares": "Hirshfeld's and Voronoi's, in our DFT code", "by_charge": {"+3": {"is_settled": false, "nearest_atoms_Å": {"O": [1.87, 1.87, 2.08, 2.08, 2.08, 2.08]}, "largest_move_of_a_host_atom_Å": 0.33, "the_cell's_moment_μB": 5, "moment_on_the_guest_μB": 4.33, "highest_filled_orbital": {"eV": -0.3, "percent_on_the_guest": 1}, "lowest_empty_orbital": {"eV": 4.94, "percent_on_the_guest": 2}}, "+2": {"is_settled": false, "nearest_atoms_Å": {"O": [1.91, 1.91, 2.2, 2.2, 2.2, 2.2]}, "largest_move_of_a_host_atom_Å": 0.27, "the_cell's_moment_μB": 4, "moment_on_the_guest_μB": 3.64, "highest_filled_orbital": {"eV": 1.19, "percent_on_the_guest": 81}, "lowest_empty_orbital": {"eV": 5.04, "percent_on_the_guest": 1}}}}}, "structure": {"host": {"relaxed_in": "r²SCAN", "relaxed_by": "our DFT code", "cell": {"a": 4.759, "c": 3.201}, "sites": [["Sn", "2a", 0, 0, 0], ["O", "4f", 0.3059, 0.3059, 0]], "starting_structure": "a measured one from the Crystallography Open Database"}, "defect_in_r²SCAN": {"supercell_vectors_Å": [[9.519, 0.0, 0.0], [0.0, 9.519, 0.0], [0.0, 0.0, 9.603]], "the_16_nearest_atoms_from_the_guest_by_charge_Å": {"+4": [["O", 1.02, -1.53, 0.0], ["O", -1.02, 1.53, 0.0], ["O", 1.19, 0.73, -1.33], ["O", -1.19, -0.73, 1.33], ["O", 1.19, 0.73, 1.33], ["O", -1.2, -0.73, -1.33], ["Sn", -2.7, 0.09, 0.0], ["Sn", 2.7, -0.09, 0.0], ["Sn", -0.02, -2.53, 1.64], ["Sn", 0.02, 2.53, 1.64], ["Sn", 0.02, 2.53, -1.64], ["Sn", -0.02, -2.53, -1.64], ["O", -0.97, -3.28, 0.0], ["O", 0.97, 3.28, 0.0], ["O", 0.9, -1.49, -3.16], ["O", -0.9, 1.49, 3.16]], "+3": [["O", -1.58, -1.05, 0.0], ["O", 1.58, 1.05, 0.0], ["O", 0.78, -1.31, 1.43], ["O", -0.78, 1.31, -1.43], ["O", 0.78, -1.31, -1.43], ["O", -0.78, 1.31, 1.43], ["Sn", 0.07, 2.71, 0.0], ["Sn", -0.07, -2.71, 0.0], ["Sn", 2.52, -0.02, 1.64], ["Sn", -2.52, 0.03, -1.64], ["Sn", 2.52, -0.03, -1.64], ["Sn", -2.52, 0.03, 1.64], ["O", 3.29, -0.96, 0.0], ["O", -3.29, 0.96, 0.0], ["O", -1.49, -0.91, 3.16], ["O", 1.49, 0.91, -3.16]], "+2": [["O", -1.61, -1.03, 0.0], ["O", 1.61, 1.03, 0.0], ["O", 0.85, -1.36, 1.51], ["O", -0.85, 1.36, -1.5], ["O", 0.85, -1.36, -1.51], ["O", -0.85, 1.36, 1.51], ["Sn", -0.04, -2.62, 0.0], ["Sn", 0.04, 2.62, 0.0], ["Sn", -2.51, 0.02, 1.63], ["Sn", -2.51, 0.02, -1.64], ["Sn", 2.51, -0.02, -1.63], ["Sn", 2.51, -0.02, 1.63], ["O", 3.3, -0.96, 0.0], ["O", -3.3, 0.96, 0.0], ["O", -1.49, -0.93, 3.17], ["O", 1.49, 0.93, 3.17]]}}}, "notes": {"on all the methods": ["Charges from +4 to 0 were calculated, in a supercell of 72 atoms whose images lie 9.5 Å apart. There, at one mean-value k-point, away from Γ, VASP relaxed 44 defect structures with PBEsol, and then, with r²SCAN, the best at each charge that the defect held. A relaxation stops, often at its first step in the second functional, once it is predicted to gain under 4 meV more in the first or 8 meV in the second (16 after its first step), and that gain is counted. One that runs out of steps may have up to 50 meV left. The size correction (after Kumagai and Oba) uses a static permittivity of 9.6 to 12.0 by axis. Of the structures in PBEsol, 12 began from random places, at charges of +4, +3 and +2. Where PBEsol left other forms near the best there, the lowest few were relaxed in r²SCAN too. That stage found no clearly lower state that is counted.", "Only its likeliest places and some random ones were calculated, so a lower one may have been missed.", "A guest that takes a host atom's site, and leaves that atom between the others, can count as this defect too, but the search often misses such forms. The values aren't compared with those of the two as separate defects, which may cost less.", "Only the nearest neighbours are listed, so longer bonds may be left out.", "Every value leaves out spin–orbit coupling, which in r²SCAN hardly changes the host's gap.", "The host was relaxed with its symmetry kept. On a coarser k-mesh that both codes took, VASP's gap with the supercell's PAW files differs from our DFT code's in HSE06 by −0.016 eV (−0.5%), and in DD-RSH-CAM by −0.038 eV (−0.9%).", "DD-RSH-CAM's share of exact exchange comes from the electronic permittivity in r²SCAN, and wasn't made self-consistent. Fitted to the screening in the random-phase approximation on r²SCAN's bands, its inverse range is 1.46 Å⁻¹.", "The search can still miss a lower structure. In 91 settled defects of a random sample, twelve further random starting structures at each charge that they held lowered the least energy at some Fermi level by over 0.1 eV in 11, in r²SCAN's first supercell. The median of those falls was 0.4 eV (17% of the gap), and the largest 1.9 eV. Counting unstable charges too, 27 of 424 states fell by over 0.1 eV. This record's values include no such further random structures.", "To scale any error here, 0.1 eV is 3.5% of this crystal's gap in HSE06. The tests and other runs of ours that the methods' notes cite mostly used earlier builds of the programs."], "on r²SCAN": ["In r²SCAN the two codes differ on the level (+4/+3) by 0.20 eV, or 7% of the gap.", "Aligned by the mean electrostatic potential, HSE06's valence-band top lies 0.92 eV below r²SCAN's, and its conduction-band bottom 0.13 eV above r²SCAN's, whose gap is 1.80 eV with the supercell's settings. Unless it is said below, a deep level stays put while those edges move, so its depth changes by that edge's shift.", "With r²SCAN, VASP also relaxed the states that are stable or nearly so in a larger supercell, of 144 atoms whose images lie 13.5 Å apart, and corrected them likewise. That changed their energies by −0.03 eV at +4, +0.02 eV at +3 and −0.02 eV at +2. The results include those changes, while the structures and the relaxation that follows a capture are the first cell's. Any other charge takes the change of the nearest one that was repeated. Counting from the valence-band top, the first cell alone gave (+4/+3) at 0.35 eV; (+3/+2) at 1.67 eV; (+2/+1) not settled; (+1/0) not settled.", "The level (+2/+1) isn't given: a further electron may well be held like the one before it, but this method can't show how deeply. It isn't known whether the defect can turn negative.", "At a charge of +2, with four unpaired electrons and 90% of the atoms' spin on one Fe, it has 6 O at 1.91 to 2.20 Å. At a charge of +3, with five unpaired electrons and 84% of the atoms' spin on one Fe, it has 6 O at 1.89 to 2.09 Å. At a charge of +4, with two unpaired electrons and 92% of the atoms' spin on one Fe, it has 6 O at 1.84 to 1.93 Å.", "From its element at 0 K, whatever else that would form, it costs 0.11 eV less.", "At a charge of +2 the defect can capture a hole from the valence-band top, which frees 1.62 eV. The atoms then move, by 2.0 amu^½ Å in mass-weighted distance, and give 1.04 eV to phonons, so the emission peaks at 0.59 eV. Of that relaxation, 0.36 eV is the correction for the cell's size, mostly for the ions' polarisation beyond it. The motion and its forces are only those within the cell. By the forces that set off that motion, the phonons' mean energy is 59 meV, and so the Huang–Rhys factor is 18. That makes the band 0.58 eV wide at half its height in the cold, and 0.64 eV at 300 K. The two states' parabolas cross 0.08 eV up, which is the classical barrier to capture without light. Any error in HSE06's gap passes into these energies. Stiff modes rule the phonons' mean energy, so the Huang–Rhys factor is a lower bound. This isn't the light of a transition within Fe's own d or f shells, which wasn't calculated. By these energies so much of what the capture frees goes to phonons that it would hardly give light, so its peak and width are only for information. The hole is taken from its band's edge, though by this method it first traps itself in this crystal, by 0.19 eV, which would lower the zero-phonon line by as much. In our tests of an earlier version of this method in GaN, emission peaks were 0.15 to 0.9 eV too low, or 4 to 26% of its gap.", "Where Fe has a partly filled d or f shell, its levels are less sure, since r²SCAN misplaces such a shell.", "These further numbers aren't settled. States at a charge of +1 and 0 aren't counted, since some of the charge is in a band. If they are counted, then by r²SCAN's own states, at +4, +3, +2, +1 and 0, (+2/+1) lies 0.40 eV inside the conduction band, and (+1/0) lies 1.20 eV inside the conduction band. A carrier in a wide orbital is counted from its band edge there, and moves with it from r²SCAN to HSE06. The energy of so spread an electron depends on the cell. At its one k-point, the perfect crystal's lowest empty level lies 0.98 eV above the conduction-band bottom.", "Whether a charge more negative than +1 is stable isn't known, since that turns on an energy that this method can't give.", "These numbers aren't settled, and are only for information. With the Fermi level at the valence-band top, the formation energy came out at −0.45 eV or less at a charge of +1 and 2.37 eV or less at 0. A bound isn't a run's energy, but that of the next charge with a weakly bound carrier added.", "O₂ is taken as no richer than at 1000 K and 1 bar, and all else is at 0 K. With the Fermi level less than 1.61 eV above the valence-band top its energy is below zero, so it would form until it had pushed the Fermi level back.", "The size correction reaches 3.2 eV in the first supercell, so the energy at a charge of +4 and +3 is less sure. The level (+4/+3) lies inside r²SCAN's own valence band, and would leave the gap if it moved with that edge to HSE06's. HSE06 often makes so wide a gap too narrow, by a few tenths of an eV or, in the widest, by over 2 eV, so levels may lie further from one edge or both than is given, and one just inside the true gap may be missed. The edges' error also passes into the formation energies of charged states, and of those with a shallow or localised carrier.", "The chemical potentials rest on energies at 0 K in r²SCAN, by our DFT code, of the elements, the host and any competing phases, each relaxed within its symmetry and searched for lower magnetic states in small cells. Those phases were picked from lists of known and predicted crystals by earlier calculations and learned potentials' estimates, so one may have been missed. Unmeasured cells that seem to be only the host with a little of the guest weren't counted."], "on HSE06": ["Our DFT code then relaxed the perfect cell and seven of the defect's structures in HSE06, on the same lattice. The perfect cell's atoms hardly moved. The valence-band top and the gap of 2.86 eV are HSE06's by our DFT code for the crystal's own cell, whose atoms were relaxed likewise, but on a k-mesh and with its symmetry kept. That widened the gap by 0.01 eV.", "At each structure's end our DFT code searched for a lower electronic state, with the net spin free. The atoms were held in that search, so it can miss a state that is lower only once they have moved. For the states that count it found none more than 0.03 eV lower.", "With r²SCAN, VASP also relaxed the states that are stable or nearly so in a larger supercell, of 144 atoms whose images lie 13.5 Å apart, and corrected them likewise. That changed their energies by −0.03 eV at +4, +0.02 eV at +3 and −0.02 eV at +2. HSE06 wasn't run in that cell, and its energies at those charges are given the same changes. Any other charge takes the change of the nearest one that was repeated.", "As the Fermi level rises through the gap, the defect's charge seems to go from +3 to +2, then +1, then 0. (+3/+2) lies 1.42 eV above the valence-band top and 1.44 eV below the conduction-band bottom. (+2/+1) isn't settled: at a charge of +1, a further electron may well be held like the one before it, but this method can't show by how much. (+1/0) isn't settled: at a charge of +1, a further electron may well be held like the one before it, but this method can't show by how much. It isn't known whether the defect can turn negative.", "Counting from the valence-band top, the study from r²SCAN's energies, in HSE06's gap of 2.85 eV on r²SCAN's structure, has (+4/+3) at 0.40 eV; (+3/+2) at 1.62 eV; (+2/+1) not settled; (+1/0) not settled. Not all of that study's levels are settled.", "At a charge of +2, with four unpaired electrons and 88% of the atoms' spin on one Fe, it has 6 O at 1.91 to 2.21 Å. At a charge of +3, with five unpaired electrons and 83% of the atoms' spin on one Fe, it has 6 O at 1.88 to 2.09 Å.", "In HSE06 some of the charge is in a band at a charge of +1, so that state is left out.", "The defect's own relaxation in HSE06 gained 0.05 eV at +4, 0.02 eV at +3 and 0.03 eV at +2.", "At a charge of +3 the defect can capture an electron from the conduction-band bottom, which frees 1.44 eV. The atoms then move, by 2.0 amu^½ Å in mass-weighted distance, and give 1.04 eV to phonons, so the emission peaks at 0.40 eV. Of that relaxation, 0.29 eV is the correction for the cell's size, mostly for the ions' polarisation beyond it. The motion and its forces are only those within the cell. By the forces that set off that motion, the phonons' mean energy is 63 meV, and so the Huang–Rhys factor is 16. That makes the band 0.60 eV wide at half its height in the cold, and 0.66 eV at 300 K. The two states' parabolas cross 0.04 eV up, which is the classical barrier to capture without light. Any error in HSE06's gap passes into these energies. Stiff modes rule the phonons' mean energy, so the Huang–Rhys factor is a lower bound. This isn't the light of a transition within Fe's own d or f shells, which wasn't calculated. By these energies so much of what the capture frees goes to phonons that it would hardly give light, so its peak and width are only for information. This hybrid's light, as it's calculated here, wasn't checked against measurement.", "Where Fe has a partly filled d or f shell, its levels are less sure, since its starting structures and spins come from semilocal functionals, and a hybrid too can misplace such a shell.", "These further numbers aren't settled. A state at a charge of +1 isn't counted, since some of the charge is in a band. If it is counted, then by HSE06's own states, at +4, +3, +2 and +1, (+2/+1) lies 1.13 eV inside the conduction band. The energy of so spread an electron depends on the cell. At its one k-point, the perfect crystal's lowest empty level lies 1.00 eV above the conduction-band bottom, and the electron gains up to 0.15 eV by exchange with itself.", "HSE06 often makes so wide a gap too narrow, by a few tenths of an eV or, in the widest, by over 2 eV, so levels may lie further from one edge or both than is given, and one just inside the true gap may be missed."], "on DD-RSH-CAM": ["Our DFT code then relaxed the perfect cell and eight of the defect's structures in DD-RSH-CAM, on the same lattice. The perfect cell's atoms moved by up to 0.01 Å, which gained 0.02 eV, and the defect's structures were given the same moves beforehand. The valence-band top and the gap of 4.14 eV are DD-RSH-CAM's by our DFT code for the crystal's own cell, whose atoms were relaxed likewise, but on a k-mesh and with its symmetry kept. That widened the gap by 0.02 eV. DD-RSH-CAM's share of exact exchange falls from 100% at short range to 24% at long range, which is the inverse of the crystal's electronic permittivity, and is half way between at 0.3 Å.", "At each structure's end our DFT code searched for a lower electronic state, with the net spin free. The atoms were held in that search, so it can miss a state that is lower only once they have moved. At a charge of +4 the state that counts is that search's, with four unpaired electrons, and lies 0.98 eV below the state with two unpaired electrons from which the search began, which is part of its gain on relaxing.", "At a charge of +4 the defect was also relaxed from the structure and spin that it has in HSE06, which gave no clearly lower state that it holds tightly.", "With r²SCAN, VASP also relaxed the states that are stable or nearly so in a larger supercell, of 144 atoms whose images lie 13.5 Å apart, and corrected them likewise. That changed their energies by −0.03 eV at +4, +0.02 eV at +3 and −0.02 eV at +2. DD-RSH-CAM wasn't run in that cell, and its energies at those charges are given the same changes. Any other charge takes the change of the nearest one that was repeated.", "As the Fermi level rises through the gap, the defect's charge seems to go from +3 to +2, then +1, then 0. (+3/+2) lies 2.84 eV above the valence-band top and 1.30 eV below the conduction-band bottom. (+2/+1) isn't settled: at a charge of +1, a further electron may well be held like the one before it, but this method can't show by how much. (+1/0) isn't settled: at a charge of +1, a further electron may well be held like the one before it, but this method can't show by how much. It isn't known whether the defect can turn negative.", "Counting from the valence-band top, the study from r²SCAN's energies, in HSE06's gap of 2.9 eV, has (+4/+3) at 0.40 eV; (+3/+2) at 1.62 eV; (+2/+1) not settled; (+1/0) not settled. That puts (+4/+3) 2.45 eV and (+3/+2) 1.23 eV below HSE06's conduction-band bottom. Not all of that study's levels are settled.", "At a charge of +2, with four unpaired electrons and 91% of the atoms' spin on one Fe, it has 6 O at 1.91 to 2.20 Å. At a charge of +3, with five unpaired electrons and 87% of the atoms' spin on one Fe, it has 6 O at 1.87 to 2.08 Å.", "In DD-RSH-CAM some of the charge is in a band at a charge of +1, so that state is left out.", "The defect's own relaxation in DD-RSH-CAM gained 1.14 eV at +4, 0.09 eV at +3 and 0.06 eV at +2.", "At a charge of +2 the defect can capture a hole from the valence-band top, which frees 2.84 eV. The atoms then move, by 1.8 amu^½ Å in mass-weighted distance, and give 1.18 eV to phonons, so the emission peaks at 1.66 eV. Of that relaxation, 0.35 eV is the correction for the cell's size, mostly for the ions' polarisation beyond it. The motion and its forces are only those within the cell. By the forces that set off that motion, the phonons' mean energy is 66 meV, and so the Huang–Rhys factor is 18. That makes the band 0.66 eV wide at half its height in the cold, and 0.71 eV at 300 K. The two states' parabolas cross 0.58 eV up, which is the classical barrier to capture without light. Any error in DD-RSH-CAM's gap passes into these energies. Stiff modes rule the phonons' mean energy, so the Huang–Rhys factor is a lower bound. This isn't the light of a transition within Fe's own d or f shells, which wasn't calculated. This hybrid's light, as it's calculated here, wasn't checked against measurement.", "Where Fe has a partly filled d or f shell, its levels are less sure, since its starting structures and spins come from semilocal functionals, and a hybrid too can misplace such a shell.", "These further numbers aren't settled. A state at a charge of +1 isn't counted, since some of the charge is in a band. If it is counted, then by DD-RSH-CAM's own states, at +4, +3, +2 and +1, (+2/+1) lies 1.70 eV inside the conduction band. The energy of so spread an electron depends on the cell. At its one k-point, the perfect crystal's lowest empty level lies 1.07 eV above the conduction-band bottom, and the electron gains up to 0.45 eV by exchange with itself.", "In our tests on oxides of Zn, Cd or main-group metals, DD-RSH-CAM's gap was usually wider than the measured one, in nine of them by 0.7 eV on average. So this gap may be too wide, and levels may lie nearer one edge or both than is given."]}, "run_times": ["HSE06 single point, with a search for lower states, in our DFT code (72 atoms): 282 s on 8 vCPUs (AMD EPYC).", "HSE06 relaxation, with a search for lower states, in our DFT code (72 atoms): 135 s on 8 vCPUs (AMD EPYC).", "HSE06 band edges of the host in our DFT code (6 atoms): 7 s on 16 vCPUs (AMD EPYC).", "HSE06 relaxation of the host's own cell in our DFT code (6 atoms): 16 s on 8 vCPUs (AMD EPYC).", "HSE06 band edges of the host in our DFT code (6 atoms): 15 s on 8 vCPUs (AMD EPYC).", "HSE06 relaxation, with a search for lower states, in our DFT code, 7 runs (73 atoms): 26 to 69 s each on one H200.", "DD-RSH-CAM single point, with a search for lower states, in our DFT code (72 atoms): 334 s on 8 vCPUs (AMD EPYC).", "DD-RSH-CAM relaxation, with a search for lower states, in our DFT code (72 atoms): 217 s on 8 vCPUs (AMD EPYC).", "DD-RSH-CAM band edges of the host in our DFT code (6 atoms): 11 s on 16 vCPUs (AMD EPYC).", "DD-RSH-CAM relaxation of the host's own cell in our DFT code (6 atoms): 16 s on 8 vCPUs (AMD EPYC).", "DD-RSH-CAM band edges of the host in our DFT code (6 atoms): 15 s on 8 vCPUs (AMD EPYC).", "DD-RSH-CAM relaxation, with a search for lower states, in our DFT code, 8 runs (73 atoms): 30 to 98 s each on one H200.", "HSE06 single point, with a search for lower states, in our DFT code (73 atoms): 23 s on one H200.", "DD-RSH-CAM single point, with a search for lower states, in our DFT code (73 atoms): 22 s on one H200.", "HSE06 single point of a reference in our DFT code (1 atoms): 72 s on 8 vCPUs (AMD EPYC).", "r²SCAN single point, with a search for lower states, in our DFT code, 4 runs (72 to 73 atoms): 32 to 177 s each on 8 vCPUs (AMD EPYC).", "r²SCAN single point of a reference in our DFT code (1 atoms): 8 s on 8 vCPUs (AMD EPYC)."]}